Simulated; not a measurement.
{"formula": "TiCoCu", "space_group": "Cmcm", "property": "electric field gradients and quadrupole couplings", "method": {"name": "r²SCAN", "program": "dft", "known_error": "In our tests on 74 crystals, none a known magnet or with a U, 83 quadrupole couplings lay typically 10% from the measured ones, but small ones can be far off, and in four salts with nearly degenerate d orbitals Fe's Mössbauer splittings were mostly 1.6 to 3 times too large."}, "notes": ["The gradients are for atoms at rest. Vzz is the tensor's principal value of largest size. A coupling is the size of eQVzz/h, for the isotope's tabulated quadrupole moment Q (Stone, IAEA, INDC(NDS)-0833, 2021).", "The gradients are those of the magnetic state, whose order, uneven filling of the orbitals or slight distortion can give a site a gradient or an asymmetry that the structure's symmetry forbids. Where it makes a site's atoms differ, the largest is given. An NQR line leaves out the hyperfine field of that order, which would split it.", "The remaining notes are on the crystal's structure and ground state.", "r²SCAN puts the magnetic metals Cr, Fe and Co too low in energy beside many of their compounds, so one that has been made can seem unstable, most of all where that element is among its competing phases.", "r²SCAN can give a metal moments that are too large, or that the real one lacks, and can choose the wrong order."], "caution": "Some of these results are doubtful; see the notes after them.", "values": {"sites": {"Ti": {"Vzz_1e21_V_per_m2": -1.7, "asymmetry": 0.96, "isotope": "49Ti", "quadrupole_coupling_size_MHz": 10.1, "highest_NQR_line_MHz": 1.96}, "Co": {"Vzz_1e21_V_per_m2": 3.59, "asymmetry": 0.35, "isotope": "59Co", "quadrupole_coupling_size_MHz": 36.4, "highest_NQR_line_MHz": 7.71}, "Cu": {"Vzz_1e21_V_per_m2": 0.44, "asymmetry": 0.57, "Vzz_axis": "along b", "isotope": "63Cu", "quadrupole_coupling_size_MHz": 2.33, "highest_NQR_line_MHz": 1.22}}}, "structure": {"cell": {"a": 3.012, "b": 12.499, "c": 4.002}, "sites": [["Ti", "4c", 0, 0.0887, 0.25], ["Co", "4c", 0, 0.426, 0.25], ["Cu", "4c", 0, 0.7605, 0.25]], "relaxed_in": "r²SCAN", "starting_structure": "a calculated one from the Alexandria database"}, "ground_state": {"method": "r²SCAN", "program": "dft", "energy_above_hull_meV_per_atom": 64, "magnetic_order": "antiferromagnetic"}, "notes_on_the_results": {"notes": ["By Löwdin's projections, Cu's d orbitals hold 9.71 electrons, and dxy + dx²−y² − (dxz + dyz)/2 − dz² is +0.03, with z along the axis of Vzz. These counts move charge from anions to cations, so they compare only between sites with like neighbours, and to about 0.03 electron. A positive imbalance makes Vzz more positive, but uneven p orbitals, which aren't counted, often outweigh it.", "At Ti and Co, a coarser mesh of k-points may change the gradient by up to a quarter, or by 0.04 × 10²¹ V/m² where it is small.", "Where the asymmetry is near 1, Vzz's sign and axis say little.", "The remaining notes are on the crystal's structure and ground state.", "Learned potentials relaxed some other structures of this formula and put them higher, and DFT didn't calculate them, so one may still be lower."]}, "run_times": {"this_property": ["r²SCAN single point with electric field gradients, 2 runs (12 atoms, spin-polarised): 32 s (576 k-points) and 67 s (1,320 k-points) on 16 vCPUs (AMD EPYC).", "r²SCAN single point (12 atoms, 560 k-points, spin-polarised): 46 s on 16 vCPUs (AMD EPYC).", "Together these used 39 vCPU-minutes."]}}